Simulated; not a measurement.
{"formula": "MgScO(BO3)", "space_group": "Pmc2_1", "property": "infrared spectrum", "method": {"name": "r²SCAN, from the harmonic vibrations at Γ and the Born charges", "program": "dft", "known_error": "In our tests of r²SCAN on 200 measured infrared and Raman lines of 41 crystals, half of the frequencies were within 1.6% and nine in ten within 7%, soft ones worst, but no intensity was compared with a measurement."}, "notes": ["By symmetry, the optical modes are 14A2, seen in Raman spectra alone; and 27A1 + 13B1 + 27B2, seen in both Raman and infrared spectra.", "Only a few kinds of bond are examined in naming a mode's motion, so it may also stretch others.", "The lines are at their harmonic, transverse frequencies. Stability away from Γ wasn't calculated. Intensities are areas, averaged over directions and for a mole of the formula as it's written. A relative one has the largest as 100, and is null where symmetry forbids the line. Brackets give the direction of the field that is absorbed. Only the main shares of the kinetic energy are given.", "The remaining notes are on the crystal's structure and ground state.", "The gap in r²SCAN is typically 20 to 30% too narrow, by our tests."], "caution": "The crystal's structure or ground state is in some doubt; see the notes after the results.", "structure": {"cell": {"a": 3.217, "b": 9.445, "c": 9.432}, "sites": [["Mg", "2a", 0, 0.0596, 0], ["Mg", "2a", 0, 0.3163, 0.4782], ["Sc", "2b", 0.5, 0.1667, 0.7064], ["Sc", "2b", 0.5, 0.4451, 0.1983], ["B", "2a", 0, 0.3707, 0.9267], ["B", "2b", 0.5, 0.1249, 0.2724], ["O", "2a", 0, 0.1333, 0.5866], ["O", "2a", 0, 0.2412, 0.8639], ["O", "2a", 0, 0.381, 0.0728], ["O", "2a", 0, 0.497, 0.8495], ["O", "2b", 0.5, 0.0035, 0.3566], ["O", "2b", 0.5, 0.1082, 0.129], ["O", "2b", 0.5, 0.2583, 0.3348], ["O", "2b", 0.5, 0.3678, 0.611]], "relaxed_in": "r²SCAN", "starting_structure": "a calculated one from the Materials Project"}, "values": {"infrared_active_lines": 67, "strongest_line_cm-1": 1210, "its_intensity_km_per_mol": 1068, "total_intensity_km_per_mol": 6254, "highest_polar_longitudinal_frequency_cm-1": 1424, "lines": [{"frequency_cm-1": 112, "symmetry": "A2", "relative_intensity": null, "raman_active": true, "kinetic_energy": "Sc 57%, O 36%"}, {"frequency_cm-1": 116, "symmetry": "B1 (∥ a)", "relative_intensity": 0, "raman_active": true, "kinetic_energy": "Sc 49%, O 37%"}, {"frequency_cm-1": 124, "symmetry": "A2", "relative_intensity": null, "raman_active": true, "kinetic_energy": "Sc 42%, O 39%, Mg 18%"}, {"frequency_cm-1": 129, "symmetry": "B2 (∥ b)", "relative_intensity": 11, "raman_active": true, "kinetic_energy": "O 46%, Sc 38%"}, {"frequency_cm-1": 132, "symmetry": "A1 (∥ c)", "relative_intensity": 0, "raman_active": true, "kinetic_energy": "Sc 64%, O 33%"}, {"frequency_cm-1": 144, "symmetry": "A2", "relative_intensity": null, "raman_active": true, "kinetic_energy": "O 64%, Mg 24%"}, {"frequency_cm-1": 159, "symmetry": "A1 (∥ c)", "relative_intensity": 0, "raman_active": true, "kinetic_energy": "O 39%, Sc 34%"}, {"frequency_cm-1": 175, "symmetry": "A1 (∥ c)", "relative_intensity": 0, "raman_active": true, "kinetic_energy": "O 60%, Sc 20%"}, {"frequency_cm-1": 179, "symmetry": "A2", "relative_intensity": null, "raman_active": true, "kinetic_energy": "O 55%, Mg 19%", "motion": "shifts BO₃ groups"}, {"frequency_cm-1": 183, "symmetry": "B1 (∥ a)", "relative_intensity": 0, "raman_active": true, "kinetic_energy": "Mg 39%, O 35%, Sc 25%"}, {"frequency_cm-1": 184, "symmetry": "B2 (∥ b)", "relative_intensity": 0, "raman_active": true, "kinetic_energy": "Sc 48%, O 33%, Mg 18%"}, {"frequency_cm-1": 189, "symmetry": "B1 (∥ a)", "relative_intensity": 15, "raman_active": true, "kinetic_energy": "O 70%, Sc 22%"}, {"frequency_cm-1": 190, "symmetry": "A1 (∥ c)", "relative_intensity": 0, "raman_active": true, "kinetic_energy": "Sc 41%, O 33%, Mg 25%"}, {"frequency_cm-1": 204, "symmetry": "B1 (∥ a)", "relative_intensity": 0, "raman_active": true, "kinetic_energy": "O 66%, Mg 18%"}, {"frequency_cm-1": 206, "symmetry": "A1 (∥ c)", "relative_intensity": 0, "raman_active": true, "kinetic_energy": "Mg 51%, O 33%"}, {"frequency_cm-1": 222, "symmetry": "A2", "relative_intensity": null, "raman_active": true, "kinetic_energy": "O 59%, Sc 23%, Mg 17%"}, {"frequency_cm-1": 231, "symmetry": "B2 (∥ b)", "relative_intensity": 12, "raman_active": true, "kinetic_energy": "O 51%, Mg 31%"}, {"frequency_cm-1": 238, "symmetry": "A2", "relative_intensity": null, "raman_active": true, "kinetic_energy": "O 82%"}, {"frequency_cm-1": 238, "symmetry": "B1 (∥ a)", "relative_intensity": 5, "raman_active": true, "kinetic_energy": "O 77%", "motion": "stretches Sc–O"}, {"frequency_cm-1": 245, "symmetry": "A2", "relative_intensity": null, "raman_active": true, "kinetic_energy": "Mg 45%, O 40%, Sc 15%", "motion": "stretches Mg–O"}, {"frequency_cm-1": 254, "symmetry": "B1 (∥ a)", "relative_intensity": 1, "raman_active": true, "kinetic_energy": "O 48%, Mg 41%", "motion": "stretches Mg–O"}, {"frequency_cm-1": 255, "symmetry": "B2 (∥ b)", "relative_intensity": 0, "raman_active": true, "kinetic_energy": "O 42%, Sc 37%, Mg 17%"}, {"frequency_cm-1": 263, "symmetry": "A1 (∥ c)", "relative_intensity": 0, "raman_active": true, "kinetic_energy": "O 54%, Mg 31%"}, {"frequency_cm-1": 278, "symmetry": "A1 (∥ c)", "relative_intensity": 0, "raman_active": true, "kinetic_energy": "O 62%, Sc 21%"}, {"frequency_cm-1": 280, "symmetry": "B2 (∥ b)", "relative_intensity": 0, "raman_active": true, "kinetic_energy": "O 46%, Sc 37%"}, {"frequency_cm-1": 288, "symmetry": "B1 (∥ a)", "relative_intensity": 7, "raman_active": true, "kinetic_energy": "O 82%", "motion": "turns BO₃ groups"}, {"frequency_cm-1": 289, "symmetry": "A2", "relative_intensity": null, "raman_active": true, "kinetic_energy": "O 90%", "motion": "turns BO₃ groups"}, {"frequency_cm-1": 305, "symmetry": "B2 (∥ b)", "relative_intensity": 0, "raman_active": true, "kinetic_energy": "O 62%, Sc 21%"}, {"frequency_cm-1": 316, "symmetry": "B2 (∥ b)", "relative_intensity": 0, "raman_active": true, "kinetic_energy": "O 36%, Mg 33%, Sc 26%"}, {"frequency_cm-1": 330, "symmetry": "B2 (∥ b)", "relative_intensity": 0, "raman_active": true, "kinetic_energy": "O 67%, Mg 24%", "motion": "stretches Mg–O"}, {"frequency_cm-1": 337, "symmetry": "A1 (∥ c)", "relative_intensity": 30, "raman_active": true, "kinetic_energy": "Mg 50%, O 44%", "motion": "stretches Mg–O"}, {"frequency_cm-1": 343, "symmetry": "A2", "relative_intensity": null, "raman_active": true, "kinetic_energy": "O 55%, Mg 39%", "motion": "stretches Mg–O"}, {"frequency_cm-1": 343, "symmetry": "B2 (∥ b)", "relative_intensity": 14, "raman_active": true, "kinetic_energy": "O 49%, Mg 30%"}, {"frequency_cm-1": 344, "symmetry": "B1 (∥ a)", "relative_intensity": 20, "raman_active": true, "kinetic_energy": "O 53%, Mg 39%", "motion": "stretches Mg–O"}, {"frequency_cm-1": 349, "symmetry": "A1 (∥ c)", "relative_intensity": 0, "raman_active": true, "kinetic_energy": "O 69%", "motion": "stretches Mg–O"}, {"frequency_cm-1": 357, "symmetry": "A1 (∥ c)", "relative_intensity": 26, "raman_active": true, "kinetic_energy": "O 61%, Sc 26%", "motion": "stretches Sc–O"}, {"frequency_cm-1": 360, "symmetry": "B2 (∥ b)", "relative_intensity": 0, "raman_active": true, "kinetic_energy": "Mg 48%, O 31%, Sc 15%"}, {"frequency_cm-1": 361, "symmetry": "A2", "relative_intensity": null, "raman_active": true, "kinetic_energy": "O 68%", "motion": "stretches Mg–O and Sc–O"}, {"frequency_cm-1": 365, "symmetry": "B1 (∥ a)", "relative_intensity": 22, "raman_active": true, "kinetic_energy": "O 79%", "motion": "stretches Mg–O"}, {"frequency_cm-1": 376, "symmetry": "B2 (∥ b)", "relative_intensity": 9, "raman_active": true, "kinetic_energy": "Mg 53%, O 29%"}, {"frequency_cm-1": 381, "symmetry": "A1 (∥ c)", "relative_intensity": 10, "raman_active": true, "kinetic_energy": "O 57%, Mg 28%", "motion": "stretches Mg–O and Sc–O"}, {"frequency_cm-1": 382, "symmetry": "B1 (∥ a)", "relative_intensity": 0, "raman_active": true, "kinetic_energy": "O 78%", "motion": "stretches Sc–O and Mg–O"}, {"frequency_cm-1": 382, "symmetry": "A2", "relative_intensity": null, "raman_active": true, "kinetic_energy": "O 81%", "motion": "stretches Mg–O and Sc–O"}, {"frequency_cm-1": 394, "symmetry": "B2 (∥ b)", "relative_intensity": 19, "raman_active": true, "kinetic_energy": "O 71%", "motion": "stretches Sc–O"}, {"frequency_cm-1": 399, "symmetry": "A1 (∥ c)", "relative_intensity": 2, "raman_active": true, "kinetic_energy": "O 66%, Sc 15%, Mg 15%", "motion": "stretches Sc–O"}, {"frequency_cm-1": 425, "symmetry": "B2 (∥ b)", "relative_intensity": 0, "raman_active": true, "kinetic_energy": "O 63%, Sc 24%", "motion": "stretches Sc–O"}, {"frequency_cm-1": 432, "symmetry": "A1 (∥ c)", "relative_intensity": 2, "raman_active": true, "kinetic_energy": "Mg 37%, O 31%, Sc 30%"}, {"frequency_cm-1": 438, "symmetry": "A1 (∥ c)", "relative_intensity": 0, "raman_active": true, "kinetic_energy": "Mg 51%, Sc 38%"}, {"frequency_cm-1": 459, "symmetry": "B2 (∥ b)", "relative_intensity": 8, "raman_active": true, "kinetic_energy": "O 40%, Sc 27%, Mg 27%"}, {"frequency_cm-1": 510, "symmetry": "B2 (∥ b)", "relative_intensity": 27, "raman_active": true, "kinetic_energy": "O 71%, Mg 25%", "motion": "stretches Mg–O"}, {"frequency_cm-1": 513, "symmetry": "A1 (∥ c)", "relative_intensity": 11, "raman_active": true, "kinetic_energy": "O 73%", "motion": "stretches Mg–O"}, {"frequency_cm-1": 521, "symmetry": "B1 (∥ a)", "relative_intensity": 32, "raman_active": true, "kinetic_energy": "O 87%", "motion": "stretches Sc–O"}, {"frequency_cm-1": 522, "symmetry": "A2", "relative_intensity": null, "raman_active": true, "kinetic_energy": "O 87%", "motion": "stretches Sc–O"}, {"frequency_cm-1": 558, "symmetry": "A1 (∥ c)", "relative_intensity": 9, "raman_active": true, "kinetic_energy": "O 81%", "motion": "stretches Sc–O and Mg–O"}, {"frequency_cm-1": 603, "symmetry": "B2 (∥ b)", "relative_intensity": 10, "raman_active": true, "kinetic_energy": "O 75%", "motion": "stretches Mg–O and Sc–O"}, {"frequency_cm-1": 604, "symmetry": "A1 (∥ c)", "relative_intensity": 0, "raman_active": true, "kinetic_energy": "O 90%", "motion": "bends BO₃ groups"}, {"frequency_cm-1": 612, "symmetry": "B2 (∥ b)", "relative_intensity": 0, "raman_active": true, "kinetic_energy": "O 90%", "motion": "bends BO₃ groups"}, {"frequency_cm-1": 612, "symmetry": "A1 (∥ c)", "relative_intensity": 0, "raman_active": true, "kinetic_energy": "O 92%", "motion": "bends BO₃ groups"}, {"frequency_cm-1": 624, "symmetry": "B2 (∥ b)", "relative_intensity": 0, "raman_active": true, "kinetic_energy": "O 90%", "motion": "bends BO₃ groups"}, {"frequency_cm-1": 636, "symmetry": "B2 (∥ b)", "relative_intensity": 0, "raman_active": true, "kinetic_energy": "O 83%", "motion": "bends BO₃ groups"}, {"frequency_cm-1": 636, "symmetry": "A1 (∥ c)", "relative_intensity": 0, "raman_active": true, "kinetic_energy": "O 89%", "motion": "bends BO₃ groups"}, {"frequency_cm-1": 652, "symmetry": "B2 (∥ b)", "relative_intensity": 2, "raman_active": true, "kinetic_energy": "O 91%", "motion": "bends BO₃ groups"}, {"frequency_cm-1": 672, "symmetry": "A1 (∥ c)", "relative_intensity": 0, "raman_active": true, "kinetic_energy": "O 89%", "motion": "bends BO₃ groups"}, {"frequency_cm-1": 683, "symmetry": "A1 (∥ c)", "relative_intensity": 0, "raman_active": true, "kinetic_energy": "O 89%", "motion": "stretches Sc–O"}, {"frequency_cm-1": 698, "symmetry": "B2 (∥ b)", "relative_intensity": 8, "raman_active": true, "kinetic_energy": "O 84%", "motion": "stretches Sc–O"}, {"frequency_cm-1": 721, "symmetry": "B1 (∥ a)", "relative_intensity": 13, "raman_active": true, "kinetic_energy": "B 78%, O 22%", "motion": "bends BO₃ groups"}, {"frequency_cm-1": 722, "symmetry": "A2", "relative_intensity": null, "raman_active": true, "kinetic_energy": "B 77%, O 23%", "motion": "bends BO₃ groups"}, {"frequency_cm-1": 732, "symmetry": "A2", "relative_intensity": null, "raman_active": true, "kinetic_energy": "B 78%, O 22%", "motion": "bends BO₃ groups"}, {"frequency_cm-1": 732, "symmetry": "B1 (∥ a)", "relative_intensity": 8, "raman_active": true, "kinetic_energy": "B 78%, O 22%", "motion": "bends BO₃ groups"}, {"frequency_cm-1": 938, "symmetry": "B2 (∥ b)", "relative_intensity": 0, "raman_active": true, "kinetic_energy": "O 98%", "motion": "stretches B–O symmetrically"}, {"frequency_cm-1": 942, "symmetry": "A1 (∥ c)", "relative_intensity": 1, "raman_active": true, "kinetic_energy": "O 97%", "motion": "stretches B–O symmetrically"}, {"frequency_cm-1": 957, "symmetry": "B2 (∥ b)", "relative_intensity": 2, "raman_active": true, "kinetic_energy": "O 97%", "motion": "stretches B–O symmetrically"}, {"frequency_cm-1": 963, "symmetry": "A1 (∥ c)", "relative_intensity": 0, "raman_active": true, "kinetic_energy": "O 99%", "motion": "stretches B–O symmetrically"}, {"frequency_cm-1": 1175, "symmetry": "A1 (∥ c)", "relative_intensity": 62, "raman_active": true, "kinetic_energy": "B 76%, O 24%", "motion": "stretches B–O antisymmetrically"}, {"frequency_cm-1": 1210, "symmetry": "B2 (∥ b)", "relative_intensity": 100, "raman_active": true, "kinetic_energy": "B 76%, O 24%", "motion": "stretches B–O antisymmetrically"}, {"frequency_cm-1": 1216, "symmetry": "A1 (∥ c)", "relative_intensity": 27, "raman_active": true, "kinetic_energy": "B 76%, O 24%", "motion": "stretches B–O antisymmetrically"}, {"frequency_cm-1": 1311, "symmetry": "A1 (∥ c)", "relative_intensity": 8, "raman_active": true, "kinetic_energy": "B 73%, O 26%", "motion": "stretches B–O antisymmetrically"}, {"frequency_cm-1": 1317, "symmetry": "B2 (∥ b)", "relative_intensity": 3, "raman_active": true, "kinetic_energy": "B 69%, O 30%", "motion": "stretches B–O antisymmetrically"}, {"frequency_cm-1": 1335, "symmetry": "B2 (∥ b)", "relative_intensity": 4, "raman_active": true, "kinetic_energy": "B 73%, O 27%", "motion": "stretches B–O antisymmetrically"}, {"frequency_cm-1": 1364, "symmetry": "B2 (∥ b)", "relative_intensity": 13, "raman_active": true, "kinetic_energy": "B 70%, O 30%", "motion": "stretches B–O antisymmetrically"}, {"frequency_cm-1": 1385, "symmetry": "A1 (∥ c)", "relative_intensity": 23, "raman_active": true, "kinetic_energy": "B 70%, O 29%", "motion": "stretches B–O antisymmetrically"}]}, "ground_state": {"method": "r²SCAN", "program": "dft", "energy_above_hull_meV_per_atom": 18, "magnetic_order": "none"}, "notes_on_the_results": {"notes": ["The Born charges, as means over directions and each element's atoms, are 2.15 for Mg, 3.67 for Sc, 2.16 for B and −2.00 for O. A line's dipole needn't follow from the mean Born charges, since their principal values run from 2.79 to 4.27 for Sc, from 0.63 to 3.39 for B and from −3.12 to −1.23 for O.", "The remaining notes are on the crystal's structure and ground state.", "The crystal lies 18 meV per atom above another structure of this formula, one from OQMD in space group Pnma."]}, "run_times": {"this_property": ["r²SCAN DFPT Γ-point phonons, permittivity and Born charges with their ground state (28 atoms, 32 k-points, further k-points of its own for the field's response): 2.5 min on 16 vCPUs (Intel Xeon)."]}}